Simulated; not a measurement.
{"property": "migration barrier of a dopant or an impurity", "host": "Ge", "host_structure": "diamond-cubic", "guest": "Fe", "defect": "interstitial Fe", "charge": 0, "unpaired_electrons": 2, "choice_of_charge": "A rough first look in r²SCAN tried the charges +2, +1 and 0. This one was taken as the lowest of those over part of the gap. It needn't be the stable one at a given Fermi level.", "definition": "The highest point of the lowest path that was found on which the guest can travel without end in at least one direction, counted from the defect's lowest form (a form is a relaxed local minimum), at a fixed charge and spin. As for diffusion in equilibrium, the path needn't pass through that form, though a guest that starts there has to get out of it first. The guest may take a host atom's site while that atom stays beside it (within 3.3 Å for the lowest form, unless the path has a lower one, and about 4.7 Å on the way, or 0.3 Å more in the larger cell). It leaves out the energy to form the defect, and any trapping at others.", "method": "Plane-wave PAW DFT in our DFT code, on the host's r²SCAN lattice, with the supercell fixed and all atoms free. Forms were relaxed from many starts and joined by climbing-image elastic bands, in r²SCAN at 420 eV, in 64 sites with 2×2×2 k-points. The search then went on from its low forms and hops in 216 sites with one mean-value k-point. In all it took 50 relaxations and 16 bands in r²SCAN. r²SCAN's barrier is from single points on the deciding structures, at 520 eV with 2×2×2 k-points. HSE06's adds to each of those the change from r²SCAN to HSE06 in the 64-site cell, where both relaxed the forms and the bands. HSE06 had no search of its own. The number of unpaired electrons was held, and a path on which it changes could be lower. There is no zero-point, thermal, spin–orbit or added dispersion term.", "known_errors": "Against measured barriers of interstitials, r²SCAN missed 13 in covalent semiconductors, mostly silicon, by 0.11 eV on average (at worst 0.75 too low); 5 of H, Li and He in TiO₂, SnO₂ and In₂O₃ by 0.42 eV on average (at worst 1.15 too low); and 10 loosely measured ones, most in nitrides, by 0.43 eV on average (at worst 1.15 too low). HSE06 did about as well. None was of a halogen or in HfO₂, ZrO₂ or Al₂O₃, and a measured barrier can include trapping or be along a harder direction. The search can miss a lower form or path. A second one, with other random starts and twice the effort, moved 3 of 97 barriers by over 0.1 eV. VASP, on the same structures, came within 0.02 eV of 18 r²SCAN barriers of closed-shell defects in hosts with a gap, on average, and 0.11 at worst.", "doubts": ["Some of these results are doubtful; see the notes after them."], "migration_barrier_eV": {"r2SCAN": 0.27, "HSE06": null}, "r2SCAN_barrier_is_for_travel": "in all three dimensions", "why_null": {"HSE06": "In HSE06, at the saddle, electrons have spread into the host's conduction band, so the defect doesn't hold this charge there."}, "directions": {"about": "These are r²SCAN's as relaxed, and those by extent count from form A. Directions and planes are in the conventional cell, and stand for their equivalents, which together may span more dimensions than one path does. All but the lowest had a lighter search, and so are upper bounds.", "r2SCAN_barriers_by_extent_of_travel_eV": {"in all three dimensions": 0.35}}, "path": {"about": "Structures and energies here are r²SCAN's as relaxed, before the final single points, and energies count from form A. A letter stands for all of a form's copies by symmetry, and a hop may be taken either way. Up to five of the lowest forms are listed, with those on the path. Other atoms than those named may lie well off their sites. A hop's end can differ from its form's energy, since with few k-points the copies do, and since nearly alike structures count as one form.", "forms": {"A": {"r2SCAN_energy_eV": 0.0, "is": "Fe between the sites. Nearest to the guest are 4 Ge at 2.46 to 2.50 Å and 6 Ge at 2.85 to 2.88 Å."}, "B": {"r2SCAN_energy_eV": 0.14, "is": "Fe between the sites. Nearest to the guest are 6 Ge at 2.38 to 2.46 Å."}}, "hops": [{"hop": 1, "between": ["A", "B"], "largest_moves": "Fe by 1.2 Å", "r2SCAN_energies_along_it_eV": [0.0, 0.11, 0.35, 0.29, 0.25], "is_the_highest": true, "its_moments_or_occupations_change_on_the_way": true}], "a_sequence_of_hops_that_repeats": [1, 1], "at_the_highest_saddle": "Nearest to the guest are 6 Ge at 2.44 to 2.62 Å and 1 Ge at 3.03 Å."}, "r2SCAN_as_relaxed_by_sites_in_the_supercell_eV": {"64": 0.28, "216": 0.34, "64, for the larger cell's form and saddle": 0.28}, "structures": {"about": "The cells are the host's r²SCAN ones. The atoms are those within 4.5 Å of the guest, in Å from it, as r²SCAN relaxed them. The saddle needn't lie beside the lowest form.", "space_group": "Fd-3m (227)", "conventional_cell_ang": [[5.675, 0.0, 0.0], [0.0, 5.675, 0.0], [0.0, 0.0, 5.675]], "supercell_ang": [[0.0, -17.025, 0.0], [-17.025, 0.0, 0.0], [0.0, 0.0, -17.025]], "lowest_form": ["Fe 0.00 0.00 0.00", "Ge -1.42 1.42 -1.42", "Ge 1.44 1.41 1.45", "Ge 1.45 -1.45 -1.42", "Ge -1.42 -1.45 1.45", "Ge 0.01 -0.01 -2.85", "Ge 0.01 2.85 0.01", "Ge -2.86 -0.01 0.01", "Ge 2.87 -0.02 0.01", "Ge 0.01 -2.88 0.02", "Ge 0.01 -0.02 2.88"], "highest_saddle": ["Fe 0.00 0.00 0.00", "Ge 1.09 -1.10 -1.89", "Ge -1.89 -1.05 1.14", "Ge 1.05 1.89 1.14", "Ge 2.47 0.35 -0.34", "Ge -0.35 -2.48 -0.34", "Ge -0.39 0.39 2.56", "Ge -1.76 1.76 -1.71", "Ge -0.38 0.37 -3.22", "Ge -0.39 3.27 -0.32", "Ge -3.27 0.38 -0.32", "Ge 3.89 -1.05 1.10", "Ge 1.05 -3.89 1.10", "Ge 1.04 -1.05 3.94", "Ge 2.45 -2.45 2.51"]}, "notes_on_the_results": {"doubts": ["The search reached its limit of time before it had tried every likely hop, so a lower path is likelier than usual.", "By the program's test, r²SCAN's top is a crossing of two electronic states, and not a smooth saddle."]}, "warnings_in_any_run_including_those_set_aside": {"cutoff_below_recommended": "The cutoff of 420 eV is below the recommended 500 eV.", "changed_orbitals": "An atom's p, d or f electrons moved to other orbitals or atoms between two SCF runs.", "neb_electronic_states": "The barrier may be based on energies from two different electronic states.", "neb_end_point": "The first end point is at least 0.172 eV higher than another geometry on the same side of the energy maximum, so the barrier from this end point is underestimated.", "band_order_not_read": "Two electronic states cross at the path's highest point.", "gap_may_close": "The band gap may be spurious or overestimated because this calculation uses exact exchange with too few k-points."}, "run_times": ["a first look at one charge, with several r²SCAN relaxations side by side, in our DFT code (65 atoms): 1,962 s on 16 vCPUs (AMD EPYC).", "a stretch of the search, which is many r²SCAN relaxations and elastic bands, in our DFT code, 7 runs (65 to 217 atoms): 4,279 to 18,572 s each on 32 vCPUs (AMD EPYC, Intel Xeon).", "r²SCAN single point, in our DFT code, 4 runs (65 atoms): 50 to 151 s each on 16 vCPUs (AMD EPYC).", "r²SCAN single point, at the higher cutoff and on the finer mesh, in our DFT code, 3 runs (217 atoms): 749 to 838 s each on 32 vCPUs (AMD EPYC).", "relaxations in r²SCAN and then in HSE06, in our DFT code, 2 runs (65 atoms): 725 to 1,165 s each on 16 vCPUs (AMD EPYC).", "relaxations in r²SCAN and then in HSE06, in our DFT code (65 atoms): 688 s on 32 vCPUs (AMD EPYC).", "elastic bands in r²SCAN and then in HSE06, with their ends' relaxations, in our DFT code, 2 runs (65 atoms): 2,532 to 5,565 s each on 32 vCPUs (AMD EPYC, Intel Xeon).", "HSE06 single point, in our DFT code (65 atoms): 1,144 s on 16 vCPUs (AMD EPYC)."]}